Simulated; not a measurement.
{"series": "Grain boundaries in Ru (hcp): symmetric tilt about [1-210]", "what_changes": "the tilt angle, which is 0° on (0001)", "about": "These values are gathered from the members' own records, and the series may have further members that aren't given here. A pair of members is compared in the methods that have both. The methods disagree on it if two put it in opposite orders, each by more than any stated margin, and it's otherwise too close to tell if one is within that margin. Signs are counted likewise. A percentage is null where the mean size is within the margin. Agreement between methods doesn't show that they're right.", "quantities": [{"quantity": "the boundary's energy, in J/m²", "methods_and_checks": ["DFT at 0 K in the DFT code, on the lowest form that a search with potentials found, but for any that was set aside. r²SCAN relaxed it, and PBEsol and RPBE are single points, scaled to their own bulk volumes. The parted faces keep the boundary's repeat, with no larger reconstruction, and may keep part of the boundary. This sort missed its lab check, of clean boundaries in metals. The median of three of our higher-energy boundaries stood for a polycrystal. The energies were measured hot, and ours are at 0 K. Works of separation are unchecked."], "members": [{"member": "23°, (10-19)[1-210] symmetric tilt boundary", "r²SCAN": 1.811, "PBEsol": 1.928, "RPBE": 1.649}, {"member": "26°, (10-18)[1-210] symmetric tilt boundary", "r²SCAN": 1.726, "PBEsol": 1.836, "RPBE": 1.571}, {"member": "29°, (10-17)[1-210] symmetric tilt boundary", "r²SCAN": 1.738, "PBEsol": 1.858, "RPBE": 1.585}, {"member": "40°, (10-15)[1-210] symmetric tilt boundary", "r²SCAN": 1.834, "PBEsol": 1.95, "RPBE": 1.671}, {"member": "49°, (10-14)[1-210] symmetric tilt boundary", "r²SCAN": 1.865, "PBEsol": 1.972, "RPBE": 1.696}, {"member": "55°, (20-27)[1-210] symmetric tilt boundary", "note": "Few or none of the search's random starts led straight to this form, so a lower one may well exist. With all its atoms free, the cleaved cell's thin grains or its second boundary changed, and r²SCAN's work of separation was 5.19 J/m². So the half of it around that boundary was held, which can leave the work a few per cent high. ", "r²SCAN": 1.654, "PBEsol": 1.731, "RPBE": 1.499}, {"member": "62°, (10-13)[1-210] symmetric tilt boundary", "r²SCAN": 0.772, "PBEsol": 0.802, "RPBE": 0.698}, {"member": "72°, (20-25)[1-210] symmetric tilt boundary", "r²SCAN": 1.592, "PBEsol": 1.659, "RPBE": 1.439}, {"member": "76°, (30-37)[1-210] symmetric tilt boundary", "r²SCAN": 1.574, "PBEsol": 1.655, "RPBE": 1.427}, {"member": "85°, (10-12)[1-210] symmetric tilt boundary", "r²SCAN": 0.97, "PBEsol": 1.016, "RPBE": 0.877}, {"member": "95°, (30-35)[1-210] symmetric tilt boundary", "r²SCAN": 1.743, "PBEsol": 1.834, "RPBE": 1.581}, {"member": "101°, (20-23)[1-210] symmetric tilt boundary", "r²SCAN": 1.743, "PBEsol": 1.888, "RPBE": 1.607}, {"member": "108°, (30-34)[1-210] symmetric tilt boundary", "r²SCAN": 1.779, "PBEsol": 1.9, "RPBE": 1.63}, {"member": "111°, (40-45)[1-210] symmetric tilt boundary", "r²SCAN": 1.774, "PBEsol": 1.884, "RPBE": 1.616}, {"member": "122°, (10-11)[1-210] symmetric tilt boundary", "r²SCAN": 0.59, "PBEsol": 0.62, "RPBE": 0.534}, {"member": "135°, (40-43)[1-210] symmetric tilt boundary", "r²SCAN": 1.778, "PBEsol": 1.861, "RPBE": 1.611}, {"member": "140°, (30-32)[1-210] symmetric tilt boundary", "r²SCAN": 1.683, "PBEsol": 1.774, "RPBE": 1.53}, {"member": "149°, (20-21)[1-210] symmetric tilt boundary", "r²SCAN": 1.03, "PBEsol": 1.095, "RPBE": 0.945}, {"member": "155°, (50-52)[1-210] symmetric tilt boundary", "r²SCAN": 1.684, "PBEsol": 1.778, "RPBE": 1.532}, {"member": "159°, (30-31)[1-210] symmetric tilt boundary", "note": "Few or none of the search's random starts led straight to this form, so a lower one may well exist. The grains are distorted even in their middles (an atom's neighbours lie up to 0.13 Å from their places), so the two boundaries interact. ", "r²SCAN": 1.729, "PBEsol": 1.833, "RPBE": 1.577}, {"member": "164°, (40-41)[1-210] symmetric tilt boundary", "r²SCAN": 1.8, "PBEsol": 1.888, "RPBE": 1.632}, {"member": "167°, (50-51)[1-210] symmetric tilt boundary", "r²SCAN": 1.692, "PBEsol": 1.771, "RPBE": 1.535}], "agreement": {"margin": 0.02, "all methods": {"on_each_member's_sign": {"agree": 22, "disagree": 0}, "on_each_pair's_order": {"agree": 205, "disagree": 1, "too_close_to_tell": 25}}, "PBEsol against r²SCAN": {"on_each_member's_sign": {"agree": 22, "disagree": 0}, "on_each_pair's_order": {"agree": 206, "disagree": 1, "too_close_to_tell": 24}, "mean_difference": 0.0896, "mean_absolute_difference_as_percent_of_the_mean_size": 5.7, "mean_absolute_difference_in_changes_between_members_as_percent_of_their_mean_size": 9.8}, "RPBE against r²SCAN": {"on_each_member's_sign": {"agree": 22, "disagree": 0}, "on_each_pair's_order": {"agree": 208, "disagree": 0, "too_close_to_tell": 23}, "mean_difference": -0.142, "mean_absolute_difference_as_percent_of_the_mean_size": 9.0, "mean_absolute_difference_in_changes_between_members_as_percent_of_their_mean_size": 9.1}}}, {"quantity": "the work of separation, in J/m²", "methods_and_checks": ["DFT at 0 K in the DFT code, on the lowest form that a search with potentials found, but for any that was set aside. r²SCAN relaxed it, and PBEsol and RPBE are single points, scaled to their own bulk volumes. The parted faces keep the boundary's repeat, with no larger reconstruction, and may keep part of the boundary. This sort missed its lab check, of clean boundaries in metals. The median of three of our higher-energy boundaries stood for a polycrystal. The energies were measured hot, and ours are at 0 K. Works of separation are unchecked."], "members": [{"member": "23°, (10-19)[1-210] symmetric tilt boundary", "r²SCAN": 4.74, "PBEsol": 5.08, "RPBE": 3.94}, {"member": "26°, (10-18)[1-210] symmetric tilt boundary", "r²SCAN": 4.91, "PBEsol": 5.26, "RPBE": 4.1}, {"member": "29°, (10-17)[1-210] symmetric tilt boundary", "r²SCAN": 4.59, "PBEsol": 4.92, "RPBE": 3.8}, {"member": "40°, (10-15)[1-210] symmetric tilt boundary", "r²SCAN": 4.6, "PBEsol": 4.94, "RPBE": 3.8}, {"member": "49°, (10-14)[1-210] symmetric tilt boundary", "r²SCAN": 4.66, "PBEsol": 5.02, "RPBE": 3.86}, {"member": "55°, (20-27)[1-210] symmetric tilt boundary", "note": "Few or none of the search's random starts led straight to this form, so a lower one may well exist. With all its atoms free, the cleaved cell's thin grains or its second boundary changed, and r²SCAN's work of separation was 5.19 J/m². So the half of it around that boundary was held, which can leave the work a few per cent high. ", "r²SCAN": 5.25, "PBEsol": 5.67, "RPBE": 4.41}, {"member": "62°, (10-13)[1-210] symmetric tilt boundary", "r²SCAN": 5.85, "PBEsol": 6.3, "RPBE": 4.96}, {"member": "72°, (20-25)[1-210] symmetric tilt boundary", "r²SCAN": 5.14, "PBEsol": 5.56, "RPBE": 4.32}, {"member": "76°, (30-37)[1-210] symmetric tilt boundary", "r²SCAN": 5.29, "PBEsol": 5.71, "RPBE": 4.46}, {"member": "85°, (10-12)[1-210] symmetric tilt boundary", "r²SCAN": 5.69, "PBEsol": 6.12, "RPBE": 4.8}, {"member": "95°, (30-35)[1-210] symmetric tilt boundary", "r²SCAN": 5.12, "PBEsol": 5.49, "RPBE": 4.29}, {"member": "101°, (20-23)[1-210] symmetric tilt boundary", "r²SCAN": 4.91, "PBEsol": 5.22, "RPBE": 4.08}, {"member": "108°, (30-34)[1-210] symmetric tilt boundary", "r²SCAN": 4.83, "PBEsol": 5.14, "RPBE": 4.01}, {"member": "111°, (40-45)[1-210] symmetric tilt boundary", "r²SCAN": 4.88, "PBEsol": 5.21, "RPBE": 4.07}, {"member": "122°, (10-11)[1-210] symmetric tilt boundary", "r²SCAN": 5.73, "PBEsol": 6.1, "RPBE": 4.85}, {"member": "135°, (40-43)[1-210] symmetric tilt boundary", "r²SCAN": 4.83, "PBEsol": 5.18, "RPBE": 4.03}, {"member": "140°, (30-32)[1-210] symmetric tilt boundary", "r²SCAN": 5.0, "PBEsol": 5.35, "RPBE": 4.18}, {"member": "149°, (20-21)[1-210] symmetric tilt boundary", "r²SCAN": 5.5, "PBEsol": 5.85, "RPBE": 4.62}, {"member": "155°, (50-52)[1-210] symmetric tilt boundary", "r²SCAN": 4.96, "PBEsol": 5.32, "RPBE": 4.16}, {"member": "159°, (30-31)[1-210] symmetric tilt boundary", "note": "Few or none of the search's random starts led straight to this form, so a lower one may well exist. The grains are distorted even in their middles (an atom's neighbours lie up to 0.13 Å from their places), so the two boundaries interact. ", "r²SCAN": 4.86, "PBEsol": 5.18, "RPBE": 4.04}, {"member": "164°, (40-41)[1-210] symmetric tilt boundary", "r²SCAN": 4.86, "PBEsol": 5.24, "RPBE": 4.07}, {"member": "167°, (50-51)[1-210] symmetric tilt boundary", "r²SCAN": 5.02, "PBEsol": 5.42, "RPBE": 4.23}], "agreement": {"margin": 0.04, "all methods": {"on_each_member's_sign": {"agree": 22, "disagree": 0}, "on_each_pair's_order": {"agree": 209, "disagree": 0, "too_close_to_tell": 22}}, "PBEsol against r²SCAN": {"on_each_member's_sign": {"agree": 22, "disagree": 0}, "on_each_pair's_order": {"agree": 209, "disagree": 0, "too_close_to_tell": 22}, "mean_difference": 0.366, "mean_absolute_difference_as_percent_of_the_mean_size": 7.2, "mean_absolute_difference_in_changes_between_members_as_percent_of_their_mean_size": 11.6}, "RPBE against r²SCAN": {"on_each_member's_sign": {"agree": 22, "disagree": 0}, "on_each_pair's_order": {"agree": 210, "disagree": 0, "too_close_to_tell": 21}, "mean_difference": -0.825, "mean_absolute_difference_as_percent_of_the_mean_size": 16.3, "mean_absolute_difference_in_changes_between_members_as_percent_of_their_mean_size": 8.8}}}, {"quantity": "the excess volume, in Å³/Å²", "methods_and_checks": ["DFT at 0 K in the DFT code, on the lowest form that a search with potentials found, but for any that was set aside. r²SCAN relaxed it, and PBEsol and RPBE are single points, scaled to their own bulk volumes. The parted faces keep the boundary's repeat, with no larger reconstruction, and may keep part of the boundary. This sort missed its lab check, of clean boundaries in metals. The median of three of our higher-energy boundaries stood for a polycrystal. The energies were measured hot, and ours are at 0 K. Works of separation are unchecked."], "members": [{"member": "23°, (10-19)[1-210] symmetric tilt boundary", "r²SCAN": 0.21}, {"member": "26°, (10-18)[1-210] symmetric tilt boundary", "r²SCAN": 0.18}, {"member": "29°, (10-17)[1-210] symmetric tilt boundary", "r²SCAN": 0.24}, {"member": "40°, (10-15)[1-210] symmetric tilt boundary", "r²SCAN": 0.25}, {"member": "49°, (10-14)[1-210] symmetric tilt boundary", "r²SCAN": 0.28}, {"member": "55°, (20-27)[1-210] symmetric tilt boundary", "note": "Few or none of the search's random starts led straight to this form, so a lower one may well exist. With all its atoms free, the cleaved cell's thin grains or its second boundary changed, and r²SCAN's work of separation was 5.19 J/m². So the half of it around that boundary was held, which can leave the work a few per cent high. ", "r²SCAN": 0.18}, {"member": "62°, (10-13)[1-210] symmetric tilt boundary", "r²SCAN": 0.11}, {"member": "72°, (20-25)[1-210] symmetric tilt boundary", "r²SCAN": 0.17}, {"member": "76°, (30-37)[1-210] symmetric tilt boundary", "r²SCAN": 0.18}, {"member": "85°, (10-12)[1-210] symmetric tilt boundary", "r²SCAN": 0.08}, {"member": "95°, (30-35)[1-210] symmetric tilt boundary", "r²SCAN": 0.18}, {"member": "101°, (20-23)[1-210] symmetric tilt boundary", "r²SCAN": 0.27}, {"member": "108°, (30-34)[1-210] symmetric tilt boundary", "r²SCAN": 0.25}, {"member": "111°, (40-45)[1-210] symmetric tilt boundary", "r²SCAN": 0.24}, {"member": "122°, (10-11)[1-210] symmetric tilt boundary", "r²SCAN": 0.06}, {"member": "135°, (40-43)[1-210] symmetric tilt boundary", "r²SCAN": 0.19}, {"member": "140°, (30-32)[1-210] symmetric tilt boundary", "r²SCAN": 0.21}, {"member": "149°, (20-21)[1-210] symmetric tilt boundary", "r²SCAN": 0.12}, {"member": "155°, (50-52)[1-210] symmetric tilt boundary", "r²SCAN": 0.22}, {"member": "159°, (30-31)[1-210] symmetric tilt boundary", "note": "Few or none of the search's random starts led straight to this form, so a lower one may well exist. The grains are distorted even in their middles (an atom's neighbours lie up to 0.13 Å from their places), so the two boundaries interact. ", "r²SCAN": 0.17}, {"member": "164°, (40-41)[1-210] symmetric tilt boundary", "r²SCAN": 0.23}, {"member": "167°, (50-51)[1-210] symmetric tilt boundary", "r²SCAN": 0.22}]}]}